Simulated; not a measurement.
{"material": "amorphous La₄₀Nb₃₇Ba₂₃ oxide", "family": "optical oxide films and glasses", "design": {"base": "Ba", "second": "Nb", "second_percent": 37, "third": "La", "third_percent": 40, "fourth": null, "fourth_percent": 0}, "nominal_atomic_percent": {"Ba": 8.35, "La": 14.52, "Nb": 13.43, "O": 63.7}, "method": "One cell of this glass, which learned potentials quenched from the melt and DFT then relaxed. One cell's values scatter about the glass's. Springs kept the hot anions from pairing. So fast a quench leaves more disorder than a real glass has, and the composition may really crystallise or unmix. VASP then calculated the cells in r²SCAN+rVV10 at one k-point, without spin. A cell counts as relaxed if no force is over 0.15 eV/Å. A learned potential proposes how the ions follow a strain or a field, and directions in which it slides are pinned. That can leave one cell's modulus a fifth too high. The moduli are Voigt's averages, an upper bound. Neighbours are counted within 1.32 times the cation's usual distance to its three nearest anions, and their means are over the cations. The mean bond length averages each kind of bond's median. The formation energy is from the elements' crystals and molecules, whose runs had their own cutoff and k-meshes, with no correction. The electrons' responses are plain r²SCAN's. The spectrum is of independent electrons on a finer mesh, with the empty bands raised by HSE06's shift. Tauc's line is fitted where α is 30,000 to 200,000 per cm, and no gap is given where it ends well below the cells' lowest transitions. The index is at 633 nm, from ε∞ in a finite field, with that spectrum's dispersion.", "check_against_measurements": {"summary": "Against measurements on dense films and bulk glasses of oxides and oxynitrides, this method's mean error, and its root-mean-square error in a change, were: density 1% low and 5% (45 cases); Young's modulus 18% low and 21% (29 cases); index 1% high and 3% (34 cases); dielectric constant κ 3% low and 37% (76 cases); Tauc gap 13% low and 23% (31 cases, and 1 with no value). Over amorphous materials of all sorts, they were 1% high and 2% for 50 bond lengths, and 1% high and 13% for 53 coordination numbers. No formation energy or thermal conductivity was compared.", "properties": {"density": {"bar": "met", "least_change_taken_as_resolved": "12%"}, "Young's modulus": {"bar": "missed, with an error in a change of 21% (23% among films), against a bar of 11% and 64% for predicting no change", "least_change_taken_as_resolved": "26%"}, "refractive index": {"bar": "missed, with an error in a change of 4.1% among films, against a bar of 3.5% and 19% for predicting no change", "least_change_taken_as_resolved": "7%"}, "dielectric constant κ": {"bar": "missed, with an error in a change of 37% (45% among films), against a bar of 15% and 90% for predicting no change", "least_change_taken_as_resolved": "57%"}, "Tauc gap": {"bar": "missed, with an error in a change of 23%, against a bar of 9% and 39% for predicting no change", "least_change_taken_as_resolved": "26%"}, "mean bond length": {"bar": "missed, with an error in a change of 2.7% among films, against a bar of 2% and 22% for predicting no change", "least_change_taken_as_resolved": "4%"}, "mean coordination number": {"bar": "missed, with an error in a change of 13% (15% among films), against a bar of 10% and 69% for predicting no change", "least_change_taken_as_resolved": "17%"}}}, "known_limit": "In the comparison with measurements, five of nine films with much La or Zr had a calculated κ of 1.6 to 1.8 times the measured one, though two of LaLuO₃ had a third too little. So a rise in κ that comes from adding either may not be real.", "atoms_in_the_cell": {"Ba": 8, "La": 14, "Nb": 14, "O": 64}, "density_g_per_cm3": 5.486, "youngs_modulus_gpa": 65.374, "mean_coordination": 6.667, "mean_bond_length_angstrom": 2.393, "formation_energy_ev_per_atom": -3.339, "bulk_modulus_gpa": 48.769, "shear_modulus_gpa": 25.605, "failures": [], "structure_from_the_learned_potential": {"cubic_cell_side_angstrom": 11.942, "positions_angstrom": {"Ba": [[4.841, 9.973, 4.955], [6.423, 7.929, 8.085], [10.604, 11.839, 11.648], [1.82, 3.129, 4.776], [10.73, 1.557, 7.314], [6.262, 2.21, 4.566], [1.66, 7.578, 5.667], [4.62, 8.267, 0.953]], "La": [[5.511, 3.775, 10.059], [4.235, 4.093, 1.329], [7.76, 2.484, 1.019], [10.307, 9.42, 7.986], [10.133, 1.491, 3.595], [1.043, 10.893, 2.85], [8.228, 4.491, 6.541], [1.456, 3.529, 10.081], [6.943, 11.887, 10.062], [7.949, 6.236, 2.013], [11.089, 5.857, 0.023], [7.999, 10.237, 2.315], [3.436, 0.514, 11.096], [4.128, 1.09, 7.58]], "Nb": [[1.216, 11.305, 6.266], [10.879, 8.165, 3.362], [2.978, 9.88, 8.642], [0.857, 2.489, 1.334], [4.819, 0.192, 2.121], [9.812, 3.195, 10.181], [8.398, 7.719, 5.338], [0.928, 9.244, 11.048], [7.901, 8.46, 11.209], [7.907, 11.434, 6.305], [4.721, 6.011, 4.233], [4.518, 4.367, 7.004], [10.563, 4.74, 3.959], [3.417, 6.722, 9.692]], "O": [[8.679, 8.141, 3.426], [8.749, 0.555, 2.036], [4.174, 2.812, 5.926], [6.193, 11.858, 6.862], [0.074, 5.492, 4.725], [2.408, 2.497, 2.269], [0.651, 7.576, 11.78], [8.452, 1.67, 10.767], [4.818, 5.792, 8.68], [8.539, 6.698, 6.979], [1.265, 1.618, 11.653], [11.61, 3.433, 2.876], [5.937, 4.921, 5.378], [8.942, 5.796, 4.553], [10.631, 8.147, 5.223], [8.551, 8.588, 9.428], [3.766, 8.189, 8.153], [5.544, 2.069, 2.134], [10.522, 6.384, 2.452], [3.248, 10.954, 7.01], [0.483, 0.449, 4.699], [8.411, 9.38, 6.422], [10.269, 3.476, 5.375], [3.475, 3.446, 8.35], [0.741, 8.344, 3.216], [5.573, 0.213, 0.177], [3.887, 7.665, 4.129], [8.968, 6.982, 11.838], [6.14, 8.206, 10.642], [3.128, 11.723, 1.459], [0.859, 4.16, 0.371], [5.356, 1.499, 9.555], [1.949, 10.202, 4.885], [4.517, 0.406, 3.966], [10.574, 9.906, 2.703], [3.943, 6.035, 11.334], [1.27, 9.555, 7.612], [3.594, 3.018, 11.227], [11.332, 11.107, 6.765], [0.779, 10.335, 0.545], [5.562, 10.416, 2.379], [5.642, 6.014, 2.554], [8.99, 3.473, 8.528], [3.521, 5.671, 6.066], [7.127, 8.251, 1.199], [4.478, 10.892, 9.32], [8.254, 10.294, 11.663], [8.791, 11.408, 8.082], [3.549, 4.761, 3.533], [6.314, 4.174, 0.266], [7.431, 10.902, 4.544], [9.463, 3.934, 11.918], [1.918, 10.815, 9.996], [11.292, 9.6, 10.153], [6.573, 7.666, 5.19], [6.226, 3.746, 7.667], [11.193, 4.56, 9.987], [11.731, 0.954, 1.883], [2.775, 8.512, 10.412], [8.819, 3.485, 2.956], [8.658, 1.114, 5.696], [1.635, 1.064, 7.083], [1.931, 5.817, 9.283], [11.14, 1.917, 9.892]]}}, "structure_relaxed_by_dft": {"cubic_cell_side_angstrom": 11.756, "positions_angstrom": {"Ba": [[4.773, 9.817, 4.946], [6.251, 7.931, 7.859], [10.399, 11.642, 11.45], [1.708, 3.095, 4.751], [10.581, 1.549, 7.288], [6.174, 2.231, 4.527], [1.613, 7.472, 5.616], [4.466, 8.104, 1.035]], "La": [[5.584, 3.674, 9.892], [4.112, 4.087, 1.311], [7.546, 2.309, 1.01], [10.153, 9.171, 7.766], [9.938, 1.407, 3.575], [1.042, 10.731, 2.782], [8.104, 4.365, 6.452], [1.499, 3.461, 9.897], [6.912, 11.588, 9.776], [7.773, 5.895, 1.754], [11.053, 5.786, 0.099], [7.855, 10.051, 2.212], [3.489, 0.514, 10.928], [4.105, 1.133, 7.425]], "Nb": [[1.167, 11.149, 6.166], [10.689, 8.052, 3.322], [2.964, 9.723, 8.501], [0.874, 2.43, 1.32], [4.717, 0.176, 2.155], [9.646, 3.226, 10.12], [8.2, 7.544, 5.191], [0.935, 9.107, 10.847], [7.705, 8.252, 10.975], [7.83, 11.306, 6.22], [4.619, 5.994, 4.177], [4.461, 4.34, 6.899], [10.401, 4.672, 3.883], [3.441, 6.62, 9.561]], "O": [[8.534, 8.003, 3.331], [8.681, 0.495, 1.909], [4.013, 2.828, 5.796], [6.127, 11.576, 6.866], [0.095, 5.445, 4.632], [2.402, 2.354, 2.284], [0.797, 7.459, 11.661], [8.257, 1.696, 10.556], [4.86, 5.663, 8.533], [8.372, 6.609, 6.876], [1.305, 1.572, 11.449], [11.397, 3.392, 2.764], [5.837, 4.876, 5.355], [8.752, 5.678, 4.464], [10.457, 8.02, 5.194], [8.3, 8.611, 9.194], [3.646, 8.019, 7.927], [5.399, 2.077, 2.147], [10.337, 6.258, 2.397], [3.192, 10.819, 6.899], [0.47, 0.497, 4.621], [8.207, 9.271, 6.21], [10.188, 3.436, 5.336], [3.409, 3.392, 8.26], [0.736, 8.203, 3.133], [5.595, 0.217, 0.283], [3.777, 7.627, 3.949], [8.845, 6.8, 11.474], [5.953, 7.918, 10.408], [3.073, 11.437, 1.432], [1.039, 4.134, 0.403], [5.295, 1.418, 9.425], [1.936, 10.046, 4.816], [4.393, 0.403, 3.997], [10.395, 9.798, 2.676], [3.871, 5.885, 11.207], [1.19, 9.431, 7.505], [3.659, 2.931, 11.065], [11.06, 10.932, 6.559], [0.712, 10.195, 0.511], [5.452, 10.209, 2.426], [5.537, 5.923, 2.506], [8.736, 3.652, 8.556], [3.479, 5.685, 5.994], [6.991, 8.031, 1.118], [4.529, 10.605, 9.166], [8.068, 10.1, 11.465], [8.728, 11.263, 7.993], [3.41, 4.762, 3.491], [6.335, 4.247, 0.336], [7.404, 11.003, 4.391], [9.354, 3.885, 0.129], [1.918, 10.687, 9.838], [11.093, 9.352, 9.956], [6.359, 7.502, 5.054], [6.108, 3.441, 7.46], [11.067, 4.546, 9.882], [11.54, 0.914, 1.844], [2.816, 8.404, 10.255], [8.58, 3.34, 2.973], [8.494, 1.268, 5.746], [1.561, 1.082, 7.038], [1.944, 5.762, 9.098], [10.949, 1.921, 9.796]]}}, "run_times": ["melt and quench on the learned potential PET-MAD-S 1.6 (with VASP's single points, to correct its pressure), 6 runs (99 to 102 atoms): 6,072 to 9,481 s each on 4 vCPUs (AMD EPYC).", "r²SCAN+rVV10 relaxation in VASP, 6 runs (99 to 102 atoms): 956 to 2,720 s each on 16 vCPUs (AMD EPYC).", "r²SCAN response to a field in VASP, 4 runs (99 to 102 atoms): 2,180 to 6,677 s each on 16 vCPUs (AMD EPYC, Intel Xeon).", "r²SCAN+rVV10 force constants in VASP, 4 runs (99 to 102 atoms): 1,048 to 2,239 s each on 16 vCPUs (AMD EPYC, Intel Xeon).", "r²SCAN+rVV10 elastic constants in VASP, 6 runs (99 to 102 atoms): 1,649 to 4,752 s each on 16 vCPUs (AMD EPYC, Intel Xeon).", "HSE06 levels in VASP, 4 runs (99 to 102 atoms): 283 to 1,268 s each on 16 vCPUs (AMD EPYC, Intel Xeon).", "r²SCAN optical spectrum in VASP, 4 runs (99 to 102 atoms): 913 to 3,313 s each on 16 vCPUs (AMD EPYC, Intel Xeon)."]}